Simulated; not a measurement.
{"series": "Ti adatoms on Al(111), under strain", "what_changes": "the biaxial strain", "about": "These values are gathered from the members' own records, and the series may have further members that aren't given here. A pair of members is compared in the methods that have both. The methods disagree on it if two put it in opposite orders, each by more than any stated margin, and it's otherwise too close to tell if one is within that margin. Signs are counted likewise. A percentage is null where the mean size is within the margin. Agreement between methods doesn't show that they're right.", "quantities": [{"quantity": "barrier for hopping, in the easiest direction, in eV", "methods_and_checks": [{"for": ["3% of biaxial compression", "1.5% of biaxial compression", "1.5% of biaxial tension", "3% of biaxial tension"], "about": "Plane-wave PAW in the DFT code. Sites and paths were searched on a learned potential that was corrected to each member's first method, and were converged in every semilocal one, while any hybrid's values are single points. A barrier for hopping is the highest saddle on the lowest route that was found from the adatom's lowest site to a copy of it, less that site's energy. On flat faces, mostly of metals, r²SCAN+rVV10's barriers have a median error of 26% against 87 measurements, which misses our mark of 20%. No strained, capped, alloyed or partly covered metal was among them."}, {"for": ["no strain"], "about": "Plane-wave PAW in the DFT code. Sites and paths were searched on a learned potential that was corrected to each member's first method, and were converged in every semilocal one, while any hybrid's values are single points. A barrier for hopping is the highest saddle on the lowest route that was found from the adatom's lowest site to a copy of it, less that site's energy. On flat faces, mostly of metals, r²SCAN+rVV10's barriers have a median error of 26% against 87 measurements, which misses our mark of 20%."}], "members": [{"member": "3% of biaxial compression", "note": "Its own record lists a doubt.", "r²SCAN+rVV10": 0.074, "PBEsol": 0.234, "RPBE": 0.141}, {"member": "1.5% of biaxial compression", "r²SCAN+rVV10": 0.135, "PBEsol": 0.098, "RPBE": 0.124}, {"member": "no strain", "r²SCAN+rVV10": 0.139, "PBEsol": 0.14, "RPBE": 0.151}, {"member": "1.5% of biaxial tension", "r²SCAN+rVV10": 0.168, "PBEsol": 0.185, "RPBE": 0.188}, {"member": "3% of biaxial tension", "r²SCAN+rVV10": 0.187, "PBEsol": 0.212, "RPBE": 0.218}], "agreement": {"margin": 0.02, "all methods": {"on_each_member's_sign": {"agree": 5, "disagree": 0}, "on_each_pair's_order": {"agree": 4, "disagree": 4, "too_close_to_tell": 2}}, "PBEsol against r²SCAN+rVV10": {"on_each_member's_sign": {"agree": 5, "disagree": 0}, "on_each_pair's_order": {"agree": 4, "disagree": 4, "too_close_to_tell": 2}, "mean_difference": 0.0332, "mean_absolute_difference_as_percent_of_the_mean_size": 34.1, "mean_absolute_difference_in_changes_between_members_as_percent_of_their_mean_size": 161.4}, "RPBE against r²SCAN+rVV10": {"on_each_member's_sign": {"agree": 5, "disagree": 0}, "on_each_pair's_order": {"agree": 6, "disagree": 0, "too_close_to_tell": 4}, "mean_difference": 0.0238, "mean_absolute_difference_as_percent_of_the_mean_size": 20.1, "mean_absolute_difference_in_changes_between_members_as_percent_of_their_mean_size": 67.6}}}, {"quantity": "adsorption energy, in eV", "methods_and_checks": ["Plane-wave PAW in the DFT code. Sites and paths were searched on a learned potential that was corrected to each member's first method, and were converged in every semilocal one, while any hybrid's values are single points. An adsorption energy is from the clean slab and the free atom, and is negative where the atom binds. Against 26 measured adsorption energies of metal atoms, nearly all on metals, r²SCAN+rVV10's median error is 26% (0.53 eV; always guessing the measured median gives 15%), and it binds too strongly in 21. That misses our mark of 10%."], "members": [{"member": "3% of biaxial compression", "note": "Its own record lists a doubt.", "r²SCAN+rVV10": -2.779, "PBEsol": -3.821, "RPBE": -2.982}, {"member": "1.5% of biaxial compression", "r²SCAN+rVV10": -2.93, "PBEsol": -3.725, "RPBE": -3.007}, {"member": "no strain", "r²SCAN+rVV10": -2.951, "PBEsol": -3.709, "RPBE": -2.966}, {"member": "1.5% of biaxial tension", "r²SCAN+rVV10": -2.945, "PBEsol": -3.716, "RPBE": -3.025}, {"member": "3% of biaxial tension", "r²SCAN+rVV10": -3.006, "PBEsol": -3.791, "RPBE": -3.066}], "agreement": {"margin": 0.02, "all methods": {"on_each_member's_sign": {"agree": 5, "disagree": 0}, "on_each_pair's_order": {"agree": 3, "disagree": 5, "too_close_to_tell": 2}}, "PBEsol against r²SCAN+rVV10": {"on_each_member's_sign": {"agree": 5, "disagree": 0}, "on_each_pair's_order": {"agree": 3, "disagree": 4, "too_close_to_tell": 3}, "mean_difference": -0.83, "mean_absolute_difference_as_percent_of_the_mean_size": 28.4, "mean_absolute_difference_in_changes_between_members_as_percent_of_their_mean_size": 124.6}, "RPBE against r²SCAN+rVV10": {"on_each_member's_sign": {"agree": 5, "disagree": 0}, "on_each_pair's_order": {"agree": 6, "disagree": 1, "too_close_to_tell": 3}, "mean_difference": -0.087, "mean_absolute_difference_as_percent_of_the_mean_size": 3.0, "mean_absolute_difference_in_changes_between_members_as_percent_of_their_mean_size": 83.4}}}, {"quantity": "barrier for exchange with a surface atom, in eV", "methods_and_checks": ["Plane-wave PAW in the DFT code. Sites and paths were searched on a learned potential that was corrected to each member's first method, and were converged in every semilocal one, while any hybrid's values are single points. In an exchange the adatom takes a surface atom's place, and that atom becomes the adatom. On flat faces, mostly of metals, r²SCAN+rVV10's barriers have a median error of 26% against 87 measurements, which misses our mark of 20%. No strained, capped, alloyed or partly covered metal was among them."], "members": [{"member": "1.5% of biaxial tension", "r²SCAN+rVV10": 0.73, "PBEsol": 0.421}, {"member": "3% of biaxial tension", "r²SCAN+rVV10": 0.531, "PBEsol": 0.258, "RPBE": 0.214}], "agreement": {"margin": 0.02, "all methods": {"on_each_member's_sign": {"agree": 2, "disagree": 0}, "on_each_pair's_order": {"agree": 1, "disagree": 0}}, "PBEsol against r²SCAN+rVV10": {"on_each_member's_sign": {"agree": 2, "disagree": 0}, "on_each_pair's_order": {"agree": 1, "disagree": 0}, "mean_difference": -0.291, "mean_absolute_difference_as_percent_of_the_mean_size": 46.2, "mean_absolute_difference_in_changes_between_members_as_percent_of_their_mean_size": 18.1}}}]}